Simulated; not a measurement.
{"formula": "Ta2Mn3Fe", "space_group": "P6_3/mmc", "property": "orbital make-up of the electronic states", "method": {"name": "r²SCAN, with Löwdin's projections of the states", "program": "our DFT code", "known_error": "In our tests on 61 crystals, our DFT code and VASP agreed within 0.05 eV on a centre and 1 point on a share nine times in ten, but another choice of orbitals often changes a share by 10 to 60% of itself, and typically moves a centre by 0.1 eV, or by 0.3 for an early metal's d and 0.7 for a metal's p."}, "notes": ["Our DFT code projects the states on free atoms' orbitals, made orthogonal by Löwdin's method, and our own script averages over energy, so counts and shares are approximate.", "A shell's centre is the mean energy of the middle 80% of its filled states, over all its element's atoms, and its marks are the means around their 10% and 90% points. Its count includes its share of the bonds, so a formally empty shell has one too.", "Energies are from the Fermi level, and states are counted down to −12 eV, or −17 for Ta 5d. A shell may have gaps between its marks, so its centre is a mean and needn't be a level. Weight in a distant band can pull a mark far out, and the centre too.", "Densities of states are of both spins, and are converged to about 5%, except beside narrow peaks and in dips. Those at the Fermi level are averaged over about 0.1 eV, so beside a steep edge they take in its tail.", "The rest of the states lies in shells that aren't named, such as most elements' outer s, or in no orbital, as between the atoms. Most metals' empty p shells aren't projected on, so their neighbours' counts and shares take in part of that weight.", "These states are calculated without spin–orbit coupling, which would split Ta 5d.", "The remaining notes are on the crystal's structure and ground state.", "r²SCAN puts the magnetic metals Cr, Fe and Co too low in energy beside many of their compounds, so one that has been made can seem unstable, most of all where that element is among its competing phases.", "A non-collinear magnetic order, of which none was calculated, may be lower.", "r²SCAN can give a metal moments that are too large, or that the real one lacks, and can choose the wrong order."], "caution": "The crystal's structure or ground state is in some doubt; see the notes after the results.", "structure": {"cell": {"a": 4.877, "c": 7.911}, "sites": [["Ta", "4f", "1/3", "2/3", 0.0657], ["Mn", "6h", 0.8305, 0.661, 0.25], ["Fe", "2a", 0, 0, 0]], "relaxed_in": "r²SCAN", "starting_structure": "a guess, made by putting other elements into another crystal's structure, and relaxing or resizing it with learned potentials"}, "values": {"filled_shells": {"Ta 5d": {"electrons_per_atom": 4.1, "centre_eV": -2.46, "lower_mark_eV": -4.7, "upper_mark_eV": -0.7}, "Mn 3d": {"electrons_per_atom": 5.8, "centre_eV": -2.37, "lower_mark_eV": -4.3, "upper_mark_eV": -0.8}, "Fe 3d": {"electrons_per_atom": 6.8, "centre_eV": -2.41, "lower_mark_eV": -4.3, "upper_mark_eV": -0.8}}, "states_at_the_fermi_level_per_eV_per_atom": 0.72, "mean_states_per_eV_per_atom_in_ranges_from_the_fermi_level": {"−1.5 to 0 eV": 1.1, "−0.3 to 0 eV": 0.73, "0 to 0.3 eV": 0.82, "0 to 1.5 eV": 1.0}, "shares_at_the_fermi_level_percent": {"Mn 3d": 44, "Ta 5d": 27, "Fe 3d": 17, "the rest": 12}, "states_at_the_fermi_level_per_eV_per_atom_of_its_element": {"Ta 5d": 0.59, "Mn 3d": 0.64, "Fe 3d": 0.74}}, "ground_state": {"method": "r²SCAN", "program": "our DFT code", "energy_above_hull_meV_per_atom": 24, "magnetic_order": "antiferromagnetic"}, "notes_on_the_results": {"notes": ["Within 1.5 eV of the Fermi level the density of states, per eV and atom and averaged over about 0.1 eV, is highest (1.86) at the lower end of that range. Within 1.5 eV of the Fermi level it is lowest (0.63) at −0.50 eV.", "The remaining notes are on the crystal's structure and ground state.", "In its magnetic order, a distortion strains the crystal by up to 1.1% and shifts atoms by up to 0.04 Å, which is averaged out in the structure that is given."]}, "run_times": {"this_property": ["Our DFT code, r²SCAN single point with density of states (24 atoms, 175 k-points, 936-point k-mesh for the density of states, spin-polarised): 4.2 min on 16 vCPUs (AMD EPYC)."]}}